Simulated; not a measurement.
{"subject": "InAs with Te on 3.7% of the As sites (6.6×10²⁰ cm⁻³)", "series": ["Dopants on 3.7% of the As sites of InAs (6.6×10²⁰ cm⁻³)", "Te on As in InAs"], "host": {"name": "InAs", "space_group": "F-43m", "conventional_vectors_ang": {"a": [6.082, 0.0, 0.0], "b": [0.0, 6.082, 0.0], "c": [0.0, 0.0, 6.082]}, "about": "Its lattice was relaxed beforehand in our DFT code, with r²SCAN+rVV10.", "conduction_edge_at": "Γ", "valence_edge_at": "Γ"}, "cell": {"about": "One neutral dopant in a periodic cell with the undoped lattice, so the dopants form an ordered array, all of them substitutional, with no pairs, clusters or compensating defects. It doesn't show whether so much can be dissolved, or how much of it would be active in a real sample. In particular, one neutral dopant can't form a negative DX centre by taking another's electron.", "formula": "In27As26Te", "nearest_dopants_apart_ang": 12.9, "vectors_ang": [[0.0, 9.123, 9.123], [9.123, 0.0, 9.123], [9.123, 9.123, 0.0]]}, "structure": {"method": "r²SCAN in VASP 6.6.1 (our patched build), on a k-mesh of 3×3×3, through Γ, with our own optimiser. PBEsol first relaxed 6 starts with no symmetry in a cell of 64 atoms: the dopant on its site, with its neighbours moved out or in, with a bond broken in either of two ways, and shaken. r²SCAN then relaxed the lowest few there, each with the symmetry that it nearly had, and the best once more with no symmetry and a bond stretched. The lowest, and up to three others that might be lower at this concentration, were then relaxed in this cell. A form with less symmetry is taken only if it's lower by about 0.03 eV. In r²SCAN, a dopant whose valence differs from the replaced atom's began with a moment, and unless one is given lost it, or was lower without it. A hybrid's own relaxation, which wasn't run, might trap a carrier that this leaves free.", "site": "As site, beside 4 In", "point_group": "-43m", "keeps_the_site's_symmetry": true, "dopant's_move_ang": 0.0, "bonds_ang": ["In 2.868", "In 2.868", "In 2.868", "In 2.868"], "the_replaced_atom's_bonds_ang": ["In 2.634", "In 2.634", "In 2.634", "In 2.634"], "atoms_near_the_dopant_ang": ["Te 0.000 0.000 0.000", "In -1.656 1.656 1.656", "In 1.656 -1.656 1.656", "In -1.656 -1.656 -1.656", "In 1.656 1.656 -1.656"]}, "lattice_strain": {"method": "r²SCAN in VASP 6.6.1 (our patched build): the doped cell's stress, less the undoped cell's and corrected for the plane waves' cutoff and the forces left on its atoms, over the host's stiffness. This is the strain that would free the cell, to first order, averaged over the dopant's orientations. It includes the free carriers' own effect. The bands below are at the undoped lattice, and the gap's further change is the undoped host's under this strain, in r²SCAN.", "known_error": "Against measured lattices, for 17 dopants in Si, Ge, diamond, GaAs, GaSb and two oxides, the median error in the strain over the dopants' density was 0.25 Å³, or 9%, with every sign right, which passed our check. In those oxides, Nb's in SrTiO₃ was 1% too large, and Sn's in In₂O₃ 37% too small. It has no layered host. ", "mean_linear_strain_percent": 0.511, "linear_strain_over_the_dopants'_density_ang3": 7.76, "gap's_further_change_eV": -0.084}, "bands": {"method": "Each method is a self-consistent run in VASP 6.6.1 (our patched build) on the structure above, with a Gaussian smearing of 0.08 eV and no spin–orbit coupling. Our own script unfolds its orbitals by projecting them on the host's Bloch states. A doped cell's band edge is where most of the weight of the host's edge state has gone, so the dopant's own states may lie in the gap beyond it. Where the dopant splits degenerate states, an edge or valley is the mean of those that fold onto one k-point of the cell. Changes are from the same cell with no dopant, and an edge's own shift is against the mean potential at the cores of the host's atoms beyond the dopant's neighbours. A share on an atom is that of the weight within all the atoms' spheres. Carriers count as free where over half of their orbital (or 35%, if that gives a whole number of them) lies on the host's few states nearest the edge, or nearly all on its nearest dozen, and the edge itself holds some. Two filled orbitals that share one such state evenly count as one. The plane waves reach 330 eV, with the PAW files As_GW, In_d_GW and Te_GW. The undoped host's Fermi surface for that many carriers comes from fine k-meshes of its primitive cell, in the same method, at 0 K, and gives the rigid bands' values. The unfolded band's shift and slope at 4 pairs of k-points then give the values with the dopant, and those with the same carriers in a uniform background in its place. Those points lie away from the array's Bragg planes, on HSE06's surface for the nearest of 0.5, 1, 2 or 3 carriers in the cell. An ordered array also slows an orbital just by mixing in the host's states that it folds nearby, as a random alloy wouldn't. So the slope is divided by that which the same mixture of up to 14 of the nearest would have in the rigid bands. The Fermi level and the edges keep the array's repulsion between those states, except among nearly level ones, whose mean is taken. The optical mass is ne²/ε₀ωp², with ωp unscreened, so a measured plasma edge lies lower by about √ε∞. It has no enhancement by phonons. None of these functionals has the carriers' dynamical screening, which narrows a real doped crystal's gap, and only the hybrid has part of their exchange. The absorption edge is the lowest vertical transition that the carriers don't block, whether or not it's allowed, with no excitons or band tails. The band that holds no carriers is taken to shift as its edge does. The array folds host states near the conduction edge onto each other, and the dopant's self-consistent potential mixes them. The scattering potential is the root-mean-square matrix element between those that first become nearly level, about 1.21 eV from the edge and 0.60 Å⁻¹ apart, times the cell's volume. Where a second band is nearly level at the same wavevector, the mean includes the element with it too, which may be zero by symmetry. In the Born approximation the rate of scattering between them goes as its square. It isn't a mobility, and says nothing of scattering between other states. It's left out where the dopant mixes them strongly with further levels.", "known_error": "The masses missed our check against measured plasma energies: for 10 pairs of host and dopant, HSE06's median error was 32%, and the meta-GGAs' 19 to 34%. In HSE06, Mo in In₂O₃ got no mass, and counts as a miss. P in Ge was within 1%, Sn in In₂O₃ about 10% too light, C in GaAs 45% too heavy, and Nb in SrTiO₃ 65% too light. Two labs' masses for Al in ZnO themselves differ by a factor of 1.8. The rise of the absorption edge, or of the Fermi level over the valence edge, missed our check: for 10 donors in oxides and GaN, HSE06's was always above the measured one, by a median of 0.24 eV, or 82%, and the meta-GGAs' by 0.23 to 0.29 eV. It had the right order in 39 of the 41 pairs of one lab's samples that differ by over 0.05 eV. The gap's narrowing by carriers missed our check: for Si in β-Ga₂O₃ and Zn in GaAs, HSE06 gave only about 12% of that inferred from measurements, and the meta-GGAs about 5%. In our tests on F in ZnO and Al in Si, a cutoff of 620 eV with finer grids moved the meta-GGAs' change of gap, Fermi level and mass by at most 1%. For Al in 54 atoms of Si, a finer k-mesh moved HSE06's by 3%, 1% and under 1%. The array's shape matters. For 147 dopants in two shapes of cell, scaled to one concentration, r²SCAN's change of gap differed by a median of 0.012 eV (28% of it), and for one in ten by over 0.04 eV, or more than its own size. Between two shapes of cell, for 120 donors and acceptors in r²SCAN, the dopant's effect on the Fermi level differed by a median of 0.006 eV (2% of its depth), and for one in ten by over 0.04 eV (9%). Its effect on the mass differed by under 4% of the mass for nine in ten. ", "HSE06, a screened hybrid": {"k_mesh": "2×2×2, through Γ", "spin": "It was run without spin.", "outcome": "Each dopant gives 1 free electron to the host's conduction band, or 6.6×10²⁰ cm⁻³.", "undoped_gap_eV": 0.394, "gap_change_eV": 0.012, "conduction_edge": {"shift_eV": -0.05, "weight_kept_percent": 99, "on_the_dopant_percent": 1.1}, "valence_edge": {"shift_eV": -0.062, "weight_kept_percent": 99, "on_the_dopant_percent": 2.8}, "free_electrons": {"with_the_dopant": {"fermi_level_above_the_conduction_edge_eV": 1.379, "fermi_level_above_the_valence_edge_eV": 1.785, "absorption_edge's_rise_eV": 1.481, "optical_mass_in_electron_masses": 0.231, "unscreened_plasma_energy_eV": 1.98}, "undoped_in_a_uniform_background": {"gap_change_eV": -0.038, "fermi_level_above_the_conduction_edge_eV": 1.402, "absorption_edge's_rise_eV": 1.455, "optical_mass_in_electron_masses": 0.23, "unscreened_plasma_energy_eV": 1.99}, "undoped_with_rigid_bands": {"fermi_level_above_the_conduction_edge_eV": 1.391, "absorption_edge's_rise_eV": 1.482, "optical_mass_in_electron_masses": 0.232, "unscreened_plasma_energy_eV": 1.98, "states_at_the_fermi_level_per_eV_cm3": 3.3e+21}}, "band_at_the_fermi_surface": {"slope_over_the_undoped_band's": 1.0, "at_each_pair_of_k_points": [1.0, 1.0, 1.0, 1.0], "with_only_the_seven_nearest_put_down_to_the_array": 1.0, "with_the_array's_own_slowing": 1.0, "weight_kept_percent": 99, "on_the_dopant_percent": 1.8, "mostly_in_its_shell": "p", "on_the_replaced_atom_when_undoped_percent": 1.5}, "scattering_potential_for_electrons_eV_ang3": 25.0}, "r²SCAN, a meta-GGA": {"k_mesh": "6×6×6, through Γ", "spin": "It was run without spin.", "outcome": "Each dopant gives 1 free electron to the host's conduction band, or 6.6×10²⁰ cm⁻³.", "gap_change_eV": 0.038, "conduction_edge": {"shift_eV": -0.022, "weight_kept_percent": 99, "on_the_dopant_percent": 1.0}, "valence_edge": {"shift_eV": -0.06, "weight_kept_percent": 99, "on_the_dopant_percent": 2.7}, "free_electrons": {"with_the_dopant": {"fermi_level_above_the_conduction_edge_eV": 1.32, "fermi_level_above_the_valence_edge_eV": 1.486, "absorption_edge's_rise_eV": 1.441, "optical_mass_in_electron_masses": 0.238, "unscreened_plasma_energy_eV": 1.95}, "undoped_in_a_uniform_background": {"gap_change_eV": -0.009, "fermi_level_above_the_conduction_edge_eV": 1.343, "absorption_edge's_rise_eV": 1.417, "optical_mass_in_electron_masses": 0.237, "unscreened_plasma_energy_eV": 1.96}, "undoped_with_rigid_bands": {"fermi_level_above_the_conduction_edge_eV": 1.344, "absorption_edge's_rise_eV": 1.428, "optical_mass_in_electron_masses": 0.237, "unscreened_plasma_energy_eV": 1.96, "states_at_the_fermi_level_per_eV_cm3": 3.5e+21}, "rigid_bands'_change_with_spin_orbit_coupling": {"fermi_level's_depth_eV": -0.002, "optical_mass_percent": 0}}, "band_at_the_fermi_surface": {"slope_over_the_undoped_band's": 1.0, "at_each_pair_of_k_points": [1.0, 1.0, 1.0, 1.0], "with_only_the_seven_nearest_put_down_to_the_array": 0.99, "with_the_array's_own_slowing": 0.99, "weight_kept_percent": 99, "on_the_dopant_percent": 1.7, "mostly_in_its_shell": "p", "on_the_replaced_atom_when_undoped_percent": 1.4}, "scattering_potential_for_electrons_eV_ang3": 23.0}, "TASK, a meta-GGA made for band gaps": {"k_mesh": "6×6×6, through Γ", "spin": "It was run without spin.", "outcome": "Each dopant gives 1 free electron to the host's conduction band, or 6.6×10²⁰ cm⁻³.", "gap_change_eV": 0.027, "conduction_edge": {"shift_eV": -0.035, "weight_kept_percent": 99, "on_the_dopant_percent": 1.1}, "valence_edge": {"shift_eV": -0.062, "weight_kept_percent": 99, "on_the_dopant_percent": 2.5}, "free_electrons": {"with_the_dopant": {"fermi_level_above_the_conduction_edge_eV": 1.264, "fermi_level_above_the_valence_edge_eV": 1.945, "absorption_edge's_rise_eV": 1.388, "optical_mass_in_electron_masses": 0.263, "unscreened_plasma_energy_eV": 1.86}, "undoped_in_a_uniform_background": {"gap_change_eV": -0.023, "fermi_level_above_the_conduction_edge_eV": 1.288, "absorption_edge's_rise_eV": 1.362, "optical_mass_in_electron_masses": 0.261, "unscreened_plasma_energy_eV": 1.86}, "undoped_with_rigid_bands": {"fermi_level_above_the_conduction_edge_eV": 1.285, "absorption_edge's_rise_eV": 1.382, "optical_mass_in_electron_masses": 0.263, "unscreened_plasma_energy_eV": 1.86, "states_at_the_fermi_level_per_eV_cm3": 3.5e+21}}, "band_at_the_fermi_surface": {"slope_over_the_undoped_band's": 1.0, "at_each_pair_of_k_points": [1.0, 1.0, 1.0, 1.0], "with_only_the_seven_nearest_put_down_to_the_array": 1.0, "with_the_array's_own_slowing": 0.99, "weight_kept_percent": 99, "on_the_dopant_percent": 1.8, "mostly_in_its_shell": "p", "on_the_replaced_atom_when_undoped_percent": 1.6}, "scattering_potential_for_electrons_eV_ang3": 28.0}, "LAK, a meta-GGA made for gaps and bonding": {"k_mesh": "6×6×6, through Γ", "spin": "It was run without spin.", "outcome": "Each dopant gives 1 free electron to the host's conduction band, or 6.6×10²⁰ cm⁻³.", "gap_change_eV": 0.032, "conduction_edge": {"shift_eV": -0.026, "weight_kept_percent": 99, "on_the_dopant_percent": 1.1}, "valence_edge": {"shift_eV": -0.058, "weight_kept_percent": 99, "on_the_dopant_percent": 2.6}, "free_electrons": {"with_the_dopant": {"fermi_level_above_the_conduction_edge_eV": 1.19, "fermi_level_above_the_valence_edge_eV": 1.809, "absorption_edge's_rise_eV": 1.306, "optical_mass_in_electron_masses": 0.253, "unscreened_plasma_energy_eV": 1.9}, "undoped_in_a_uniform_background": {"gap_change_eV": -0.008, "fermi_level_above_the_conduction_edge_eV": 1.213, "absorption_edge's_rise_eV": 1.289, "optical_mass_in_electron_masses": 0.251, "unscreened_plasma_energy_eV": 1.9}, "undoped_with_rigid_bands": {"fermi_level_above_the_conduction_edge_eV": 1.214, "absorption_edge's_rise_eV": 1.299, "optical_mass_in_electron_masses": 0.252, "unscreened_plasma_energy_eV": 1.9, "states_at_the_fermi_level_per_eV_cm3": 3.6e+21}}, "band_at_the_fermi_surface": {"slope_over_the_undoped_band's": 1.0, "at_each_pair_of_k_points": [1.0, 1.0, 1.0, 1.0], "with_only_the_seven_nearest_put_down_to_the_array": 0.99, "with_the_array's_own_slowing": 0.99, "weight_kept_percent": 99, "on_the_dopant_percent": 1.9, "mostly_in_its_shell": "s", "on_the_replaced_atom_when_undoped_percent": 1.4}, "scattering_potential_for_electrons_eV_ang3": 22.0}}, "run_times": ["PBEsol relaxation of a doped cell in VASP, 6 runs (64 atoms): 264 to 582 s each on 8 vCPUs (AMD EPYC, Intel Xeon).", "r²SCAN relaxation of a doped cell in VASP, 2 runs (64 atoms): 648 to 3,035 s each on 32 vCPUs (AMD EPYC).", "r²SCAN relaxation of a doped cell in VASP (54 atoms): 671 s on 16 vCPUs (AMD EPYC).", "r²SCAN bands of the doped cell in VASP (54 atoms): 1,484 s on 32 vCPUs (AMD EPYC).", "r²SCAN stress of the doped cell in VASP (54 atoms): 1,312 s on 32 vCPUs (AMD EPYC).", "r²SCAN stress of the undoped cell in VASP (54 atoms): 1,851 s on 32 vCPUs (AMD EPYC).", "r²SCAN bands of the undoped cell in VASP (54 atoms): 921 s on 32 vCPUs (Intel Xeon).", "r²SCAN bands of the undoped cell with carriers in a uniform background in VASP (54 atoms): 1,957 s on 32 vCPUs (AMD EPYC).", "TASK bands of the doped cell in VASP (54 atoms): 1,519 s on 32 vCPUs (AMD EPYC).", "TASK bands of the undoped cell in VASP (54 atoms): 1,271 s on 32 vCPUs (AMD EPYC).", "TASK bands of the undoped cell with carriers in a uniform background in VASP (54 atoms): 1,565 s on 32 vCPUs (AMD EPYC).", "LAK bands of the doped cell in VASP (54 atoms): 1,416 s on 32 vCPUs (AMD EPYC).", "LAK bands of the undoped cell in VASP (54 atoms): 1,525 s on 32 vCPUs (AMD EPYC).", "LAK bands of the undoped cell with carriers in a uniform background in VASP (54 atoms): 1,530 s on 32 vCPUs (Intel Xeon).", "HSE06 bands of the doped cell in VASP (54 atoms): 7,362 s on 32 vCPUs (AMD EPYC).", "HSE06 bands of the undoped cell in VASP (54 atoms): 6,918 s on 32 vCPUs (Intel Xeon).", "HSE06 bands of the undoped cell with carriers in a uniform background in VASP (54 atoms): 10,082 s on 32 vCPUs (AMD EPYC)."]}